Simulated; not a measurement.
{"formula": "Cu2InGaSe4", "space_group": "I-4", "property": "relaxed structure and formation energy", "method": {"name": "r²SCAN", "program": "dft", "known_error": "On compounds other than oxides and halides in our tests, it missed measured formation enthalpies by 0.06 eV per atom and volumes by 1.6% on average. Its competing phases and elements may have used any of our builds. Put on one zero, their energies agreed within 0.13 meV per atom in nine of ten, but about one magnetic run in fifty ended in another state."}, "notes": ["A learned potential took the relaxation's first steps, and DFT finished it. No distortion of lower symmetry was looked for, except any that an order of spins or orbitals brings, so the crystal may be unstable against one.", "The hull is built from a list of measured and predicted phases of these elements, in the same method. Most of those were relaxed by a learned potential and then loosely by DFT, which in a few left the potential's cell as it was.", "In our tests the cohesive energies of 22 transition metals missed by 0.4 eV per atom on average, and a compound carries its elements' errors in proportion.", "A label such as Cu1 counts that element's sites, in the structure's order.", "Our list of phases has no other structure of this formula, so none was compared.", "The relaxed crystal is itself among the listed phases, one from the Materials Project.", "r²SCAN puts Cu's and Ag's filled d levels too high, so such a compound's gap is typically 0.6 to 1.1 eV too narrow, and can close."], "caution": "Some of these results are doubtful; see the notes after them.", "structure": {"cell": {"a": 5.702, "c": 11.402}, "sites": [["Cu", "2a", 0, 0, 0], ["Cu", "2c", 0, 0.5, 0.25], ["In", "2b", 0, 0, 0.5], ["Ga", "2d", 0, 0.5, 0.75], ["Se", "8g", 0.2337, 0.2356, 0.1309]], "relaxed_in": "r²SCAN", "before_relaxation": {"source": "a calculated one from the Materials Project", "space_group": "I-4", "cell": {"a": 5.766, "c": 11.459}, "sites": [["Cu", "2a", 0, 0, 0], ["Cu", "2c", 0, 0.5, 0.25], ["In", "2b", 0, 0, 0.5], ["Ga", "2d", 0, 0.5, 0.75], ["Se", "8g", 0.2322, 0.2353, 0.1314]]}}, "values": {"formation_energy_eV_per_atom": -0.563, "energy_above_hull_meV_per_atom": 4, "cohesive_energy_eV_per_atom": 3.46, "band_gap_eV": 0.31, "gap_is_direct": true, "least_direct_gap_eV": 0.31, "density_g_per_cm3": 5.62, "volume_Å3_per_atom": 23.17, "magnetic_order": "none", "dimensions_of_bonding": 3, "is_polar": false, "nearest_neighbours_Å": {"Cu–Se": 2.41, "Ga–Se": 2.44, "In–Se": 2.61}, "neighbours": {"Cu1": "4 Se at 2.41 Å [CuSe₄ tetrahedron, angles 103 to 113°]", "Cu2": "4 Se at 2.43 Å [CuSe₄ tetrahedron]", "In": "4 Se at 2.61 Å [InSe₄ tetrahedron]", "Ga": "4 Se at 2.44 Å [GaSe₄ tetrahedron]", "Se": "2 Cu at 2.41 and 2.43 Å, 1 Ga at 2.44 Å and 1 In at 2.61 Å"}, "lowest_mixture_of_other_formulas": [{"formula": "CuGaSe2", "space_group": "I-42d", "share_of_atoms": 0.5, "formation_energy_eV_per_atom": -0.575, "structure_is_from": "the Materials Project"}, {"formula": "CuInSe2", "space_group": "I-42d", "share_of_atoms": 0.5, "formation_energy_eV_per_atom": -0.559, "structure_is_from": "the Materials Project"}], "energy_above_that_mixture_meV_per_atom": 4}, "notes_on_the_results": {"notes": ["With a gap as narrow as this crystal's, r²SCAN can put the wrong valley lowest, as it does in Ge.", "Through its 4 Se, each Cu shares corners with 4 Cu (Cu–Se–Cu 113°), 4 In and 4 Ga. Through its 4 Se, In shares corners with 8 Cu and 4 Ga. Through its 4 Se, Ga shares corners with 8 Cu and 4 In.", "The formation energy is relative to fcc Cu, tetragonal In, α-Ga and trigonal Se.", "No moments survive from a start with parallel spins.", "The band gap is direct, at Γ."]}, "run_times": {"relaxation_and_ground_state": ["The learned potential PET-MAD, first guess at the structure, which DFT may not use (8 atoms): 13 s on 4 vCPUs (AMD EPYC).", "r²SCAN single point, 5 runs (8 atoms): from 8 s (75 k-points, light settings) to 17 s (256 k-points) on 4 vCPUs (AMD EPYC), summing to 63 s.", "r²SCAN relaxation (8 atoms, 5×5×5 k-mesh, 4 steps): 17 s on 4 vCPUs (AMD EPYC).", "r²SCAN single point with band energies, 3 runs (8 atoms, 128 k-points): from 10 s (bands at 3 k-points) to 23 s (bands at 97 k-points) on 4 vCPUs (AMD EPYC), summing to 45 s.", "Together these used 9.2 vCPU-minutes."]}}